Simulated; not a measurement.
{"formula": "Ba3InS4Cl", "space_group": "I4/mcm", "property": "the band gap as a Kohn–Sham gap plus an explicit derivative discontinuity", "method": {"name": "the GLLB-SC potential, starting from the crystal as relaxed in r²SCAN+rVV10", "program": "GPAW 26.7.0", "run_in": "GLLB-SC", "in_general": "Kuisma and colleagues' potential (2010) models exact exchange, and jumps when an electron is added. It runs self-consistently on the ground state's structure, in any antiferromagnetic order, without spin–orbit coupling. Against measured gaps (Tran and Blaha's list, 2017), at measured cells, ours err by 0.35 eV without bias for 29 common s–p semiconductors. They average 0.8 eV too high for 19 wide-gap insulators, and 0.9 too low for four copper(I) compounds. GPAW gives the levels and the discontinuity, and our own scripts find the band edges. Any check in JDFTx uses pseudopotentials from an atomic solver of our own, since it can't read GPAW's files."}, "structure": {"cell": {"a": 8.335, "c": 14.435}, "sites": [["Ba", "4a", 0, 0, 0.25], ["Ba", "8h", 0.1533, 0.6533, 0], ["In", "4b", 0, 0.5, 0.25], ["S", "16l", 0.1597, 0.6597, 0.3574], ["Cl", "4c", 0, 0, 0]], "relaxed_in": "r²SCAN+rVV10", "starting_structure": "a measured one from the Crystallography Open Database"}, "values": {"band_gap_in_GLLB-SC_in_eV": 4.97, "excess_of_the_least_direct_gap_over_the_band_gap_in_GLLB-SC_in_eV": 0.16}, "notes_on_the_results": {"notes": ["Band gap in GLLB-SC, by GPAW, on the structure that r²SCAN+rVV10 gave: 4.97 eV, indirect, from Γ to the zone-boundary point k = (0, 0, 1). The least direct gap is 5.12 eV, at the zone-boundary point k = (0, 0, 1). Here k is in the reciprocal axes of the conventional cell.", "The Kohn–Sham levels lie 3.57 eV apart, and the derivative discontinuity raises the empty ones by 1.40 eV.", "Band gap in r²SCAN+rVV10 itself, by our DFT code in the ground state: 3.26 eV, indirect, from Γ to the zone-boundary point k = (0, 0, 1)."]}, "run_times": {"this_calculation": ["GPAW, GLLB-SC ground state and band-edge search (18 atoms, 16 k-points): 49 min on 16 vCPUs (AMD EPYC)."]}}